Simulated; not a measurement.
{"formula": "Ca3Ru2Zn9", "space_group": "Immm", "property": "optical response and colour of a metal", "method": {"name": "r²SCAN", "program": "dft", "known_error": "In our tests on 21 metals, its reflectance near 633 nm missed the measured one by 4 percentage points in the median, but by 19 to 28 in copper, TiN and AuAl₂, and in an earlier test by 38 in VN."}, "notes": ["The spectrum is that of independent particles, without local fields or spin–orbit coupling. The free electrons' damping isn't calculated, but taken as 0.1 eV. The transitions between bands are smeared by 0.1 eV, and their lifetimes, which would smooth peaks and dips, are left out.", "A reflectance is a flat surface's at normal incidence, and the colour is that of its mirror reflection in daylight. They and ε are means over polarisations. The film is free-standing and has that mean ε, and the sunlight is AM1.5G. The sphere is far smaller than the wavelength, and a value for a range is a mean over photon energy.", "The lowest plasmon is taken as the first energy at which ε₁ rises through zero with an ε₂ under 2, or under 5 if that zero is sharp. The strongest peak of energy loss can lie far higher. Over 8 eV ε₁ often grazes zero, so the plasmon can be many eV wide, and another zero could have counted. Its energy hasn't been tested against measurement."], "values": {"unscreened_plasma_energy_of_free_electrons_eV": 3.29, "least_unscreened_plasma_energy_over_polarisations_eV": 1.86, "polarisation_of_plasmon_and_onset": "along a", "lowest_plasmon_eV": 13.19, "interband_onset_eV": null, "reflectance_percent": {"450 nm": 59, "550 nm": 59, "633 nm": 61, "650 nm": 62}, "permittivity_at_633_nm": {"ε1": -6.5, "ε2": 17}, "interband_ε2": {"0.5 eV": 88, "0.75 eV": 64, "1 eV": 45, "1.25 eV": 33, "1.5 eV": 23, "2 eV": 17, "3 eV": 9.1, "5 eV": 4.4}, "plasmonic_quality_−ε1/ε2_at_633_nm": 0.39, "colour_CIELAB": {"L*": 82, "a*": 1, "b*": 0, "C*": 1}, "sunlight_absorbed_by_an_opaque_piece_percent": 35, "daylight_through_a_10_nm_film_percent": 26, "width_of_hyperbolic_range_eV": 0.0, "absorption_of_a_small_sphere_in_water_um2_per_um3": {"400 to 700 nm": 19, "700 to 1350 nm": 4.2}, "mean_interband_ε2_from_800_to_2500_nm": 48}, "structure": {"cell": {"a": 4.262, "b": 9.241, "c": 12.724}, "sites": [["Ca", "2a", 0, 0, 0], ["Ca", "4i", 0, 0, 0.3018], ["Ru", "4h", 0, 0.1781, 0.5], ["Zn", "2d", 0.5, 0, 0.5], ["Zn", "8l", 0, 0.2789, 0.117], ["Zn", "8l", 0, 0.3557, 0.3443]], "relaxed_in": "r²SCAN", "starting_structure": "a calculated one from the Alexandria database"}, "ground_state": {"method": "r²SCAN", "program": "dft", "energy_above_hull_meV_per_atom": 28, "magnetic_order": "none"}, "notes_on_the_results": {"notes": ["The free electrons' plasma energy is 3.29 eV (4.8 along a, 1.9 along b and 2.5 along c). The plasmon is given for light polarised along a, where the crystal conducts best. That polarisation's ε₁ first rises through zero at 4.78 eV, but with an ε₂ of 3.3 that is too damped to count as a plasmon. With such a loss a zero counts only if its width is under a fifth of its energy, and this one's width is 1.53 eV. The lowest zero that is sharp, or has little loss, is the plasmon at 13.19 eV.", "Up to 8 eV, the mean ε₂ of the transitions between bands has a local peak of 5.4 at 5.4 eV. For light polarised along a, the ε₂ of the transitions between bands is already over 1 at 0.3 eV, the lowest energy that is looked at, so no onset is given. A clear window, in which it stays under 1 just above the plasmon, is looked for only where the plasmon lies under 5 eV.", "At 633 nm, by axis, ε is −11 + 15i along a, −1.7 + 21i along b and −7.2 + 15i along c. Depending on the polarisation, it reflects 66% along a, 56% along b and 61% along c, a contrast of 10 points.", "Between 0.5 and 5 eV, a small sphere of it in water absorbs with its most prominent peak at 4.32 eV, where its cross-section for each volume is 93 μm² per μm³ and ε is −2.0 + 3.7i for the polarisation that absorbs most. The sphere's plasmon needs ε₁ near −3.5 and a small ε₂.", "From 0.3 eV, the lowest energy that is looked at, to 1.36 eV, ε₁ is negative for one polarisation and positive for another, and that is the widest of several such stretches. But to count as hyperbolic it has to be larger in size than ε₂ in both, and no such range is 0.05 eV wide. Within that stretch it comes nearest at 0.76 eV, where ε is −52 + 72i along a, 16 + 40i along b and −12 + 85i along c."]}, "run_times": {"this_property": ["r²SCAN single point with independent-particle optics (14 atoms, 288 k-points, 144-point k-mesh for the optics, 186 bands, k·p interpolation between the k-points): 3.0 min on 4 vCPUs (AMD EPYC)."]}}